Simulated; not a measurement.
{"property": "adsorption energy", "adsorbate": "tBuNH2", "adsorbate_name": "tert-butylamine", "adsorbate_formula": "C4H11N", "surface": "bare C54-TiSi₂(001)", "series": ["Adsorption of ammonia and the primary amines, RNH2, on bare C54-TiSi₂(001), changing the group R", "Adsorption of tBuNH2 on bare silicides and aluminides, changing the compound"], "definition": "The energy of the slab with one adsorbate, less those of the relaxed clean slab and the free adsorbate, so that a negative one means binding. It has no zero-point, thermal or spin–orbit term.", "method": "Plane-wave PAW DFT, with a dipole correction and Gaussian smearing of 0.2 eV, extrapolated to none. r²SCAN+rVV10 relaxed the slabs at a cutoff of 570 eV with a shifted 2×2 mesh, and their energies are single points with a Γ-centred 3×3 mesh. rev-vdW-DF2, vdW-DF2 and optB88-vdW each relaxed the lowest structure and its references again, with no search of its own (so a looser form may be lower in it) and with the slab scaled to its own lattice, at 510 eV (570 for vdW-DF2 and optB88-vdW). The free adsorbate is in a box, at Γ with 0.01 eV of smearing, relaxed from a conformer that the learned potential OrbMol chose. The DFT code's cutoffs are the middle of a smooth edge, and its single points have its search for lower electronic states. The slab's runs have no spin.", "slab": "The slab was cut from the bulk crystal, with 4 atomic layers. The lowest 2 are held at the bulk's places. Its cell has 32 Ti and 64 Si, and one adsorbate on one side, which is 0.64 per nm².", "search": "The learned potential PET-MAD with D3 and another learned potential proposed poses from 240 starts and 48 further moves. DFT took a few steps in 10 trials, and went on to relax 4. The search was for the whole molecule, and didn't look for its reactions, whose products may lie much lower. Starts were put in contact, so a barrier may lie between the gas and a structure here.", "known_errors": "This sort of face wasn't checked against measurements. On others r²SCAN+rVV10 mostly bound small adsorbates too strongly, with mean errors of 23% for atoms, radicals and CO on bare metals, 31% for other molecules there and 41% on bare conducting compounds. Against the RPA on its own structures, on Cu, Ru, Mo and TiN, r²SCAN+rVV10 bound molecules more strongly by 0.42 eV on average (44%, in 38 cases), and atoms and radicals by 0.45 eV (12%, in 17). rev-vdW-DF2 did so by 21% and 13%. In 70 random cases, two searches that were at least as thorough as this one differed by over 0.05 eV in five (by up to 1.2 eV, or about 50%), and in a sixth only one of them found a minimum with the molecule whole. So a lower structure is missed in a few per cent or more. In 25 cases, 1.3 to 2 times the area moved the energy by 0.02 eV on average (1%), and 0.19 at most. On ten metallic faces two more held layers moved CO's and O's energies by 0.06 eV on average (2%), and by 0.13 at most.", "notes": ["This four-layer slab takes a slight (2×1) distortion, which is calculated and not a measured one.", "The energies here count from a higher, metastable form."], "adsorption_energy_eV": {"r²SCAN+rVV10": -1.5, "rev-vdW-DF2": -1.43, "vdW-DF2": null, "optB88-vdW": null}, "why_null": {"vdW-DF2": "The slab doesn't keep its form in that functional, where atoms of the clean one moved by up to 1.4 Å.", "optB88-vdW": "The slab doesn't keep its form in that functional, where atoms of the clean one moved by up to 1.2 Å."}, "agreement": "The 2 functionals agree on the sign. They span 0.07 eV, or 5% of r²SCAN+rVV10's value.", "log10_of_the_desorption_rate_per_s": {"about": "Only an estimate, which takes the binding energy for the barrier. Its prefactor of 1e16 per second is assumed, and could be off by two or three powers of ten. Each 0.1 eV of error in the energy is about another, and r²SCAN+rVV10 mostly binds too strongly, so the true rate is probably higher, and may lie outside the range. A reaction may come first.", "150 °C": {"r²SCAN+rVV10": -2, "range_over_the_functionals": [-2, -1]}, "300 °C": {"r²SCAN+rVV10": 3, "range_over_the_functionals": [3, 3]}}, "in_r²SCAN+rVV10": {"geometry": {"about": "A bond here is a distance within 0.4 Å of the sum of two covalent radii, or 0.3 Å with H.", "binding": "Its N is bonded to 1 Ti of the surface.", "bonds_to_the_surface": {"adsorbate N (which had bonds to 1 C and 2 H) to surface Ti": {"ang": [2.28], "bond_index_ICOBI": [0.34]}}, "height_of_its_lowest_N_over_the_outermost_Si_and_Ti_ang": 2.39, "its_most_changed_bonds_free_and_adsorbed_ang": {"C–N": [[1.473, 1.502]]}, "angles_free_and_adsorbed_deg": {"at its bonded N": [[106.1, 109.6, 109.6], [104.1, 107.7, 107.8]]}, "largest_move_in_the_slab_but_for_H_ang": {"Ti": 0.15}, "shortest_distance_to_its_periodic_images_ang": 8.98}, "parts_of_the_energy_eV": {"straining_the_slab": 0.1, "straining_the_adsorbate": 0.05, "joining_the_two_in_those_shapes": -1.65}, "rVV10's_term_within_the_whole_eV": -0.35, "bader_charges_e": {"net_on_the_adsorbate's_atoms": -0.01, "at_its_closest_bonds_before_and_after": {"adsorbate N (which had bonds to 1 C and 2 H)": [-1.03, -1.13], "surface Ti": [1.23, 1.35]}}, "dipole_of_the_free_adsorbate_debye": 1.21, "work_function_clean_and_covered_eV": [3.84, 3.23], "d_band_centre_of_the_clean_site_from_the_fermi_level_eV": {"Ti": 0.97}, "structure": {"about": "In Å, from the slab's nearest atom, with z along the outward normal.", "cell_ang": [[12.547, 0.0, 0.0], [-1.763, 12.492, 0.0], [0.0, 0.0, 27.0]], "adsorbate": ["C -0.28 -1.87 3.52", "C -0.60 -0.38 3.46", "C -2.09 -0.15 3.32", "C -0.08 0.32 4.72", "N 0.10 0.21 2.27", "H -0.67 -2.38 2.64", "H 0.79 -2.04 3.58", "H -0.74 -2.31 4.41", "H -2.62 -0.51 4.20", "H -2.32 0.92 3.20", "H -2.48 -0.68 2.45", "H 1.00 0.18 4.82", "H -0.56 -0.08 5.61", "H -0.28 1.39 4.68", "H -0.01 1.23 2.32", "H 1.10 0.06 2.39"], "nearest_atoms_of_the_slab": ["Ti 0.00 0.00 0.00", "Si -0.88 2.75 -0.04", "Si -1.69 -2.36 -0.17", "Si -2.69 0.73 -0.19", "Si 2.82 -0.43 -0.10", "Si 1.92 1.96 -0.10", "Si 0.85 -2.45 -0.16", "Ti -4.34 -1.64 -0.16", "Ti -0.76 -4.77 -0.16", "Si -5.21 0.80 -0.13"]}}, "as_the_other_functionals_relaxed_it": {"rev-vdW-DF2": {"lattice_longer_by_percent": 0.6, "bond_from_its_N_to_Ti_ang": 2.29}}, "orbital_levels_from_the_vacuum_eV": {"about": "An empty level within 1.2 eV of the vacuum is left out.", "r²SCAN+rVV10": {"free_adsorbate": {"highest_filled": -5.71}}}, "runs_below": "They are those on the slab with its adsorbate, and any that ran out of memory. The references' had like inputs, and are left out with their warnings. The first steps were stopped after six on purpose, which the DFT code can call a failure.", "run_times": ["relaxations with a learned potential, and not DFT (112 atoms): 12 s on one shared H100.", "search for poses with the learned potential PET-MAD-S 1.6.0 and D3 (112 atoms): 1,794 s on 16 vCPUs (AMD EPYC).", "r²SCAN+rVV10 first steps from several poses in the DFT code, 3 runs (112 atoms): 460 to 1,276 s each on 8 vCPUs (AMD EPYC).", "r²SCAN+rVV10 relaxation, 4 runs (112 atoms): 108 to 810 s each on 8 vCPUs (AMD EPYC).", "r²SCAN+rVV10 single point, 3 runs (112 atoms): 320 to 486 s each on 16 vCPUs (AMD EPYC).", "rev-vdW-DF2 relaxation (112 atoms): 823 s on 8 vCPUs (AMD EPYC).", "rev-vdW-DF2 single point (112 atoms): 103 s on 16 vCPUs (AMD EPYC).", "vdW-DF2 relaxation (112 atoms): 1,431 s on 8 vCPUs (AMD EPYC).", "vdW-DF2 single point (112 atoms): 120 s on 16 vCPUs (AMD EPYC).", "optB88-vdW relaxation (112 atoms): 1,468 s on 8 vCPUs (AMD EPYC).", "optB88-vdW single point (112 atoms): 106 s on 16 vCPUs (AMD EPYC)."]}